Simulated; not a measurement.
{"formula": "PaCm2O6", "space_group": "Immm", "property": "relaxed structure and formation energy", "method": {"name": "r²SCAN", "program": "dft", "known_error": "On compounds of Pa to Cm in our tests, with or without rVV10, it missed over 50 measured formation enthalpies by 0.07 to 0.08 eV per atom and 147 volumes by 2.2% on average."}, "notes": ["DFT took every step of the relaxation. No distortion of lower symmetry was looked for, except any that an order of spins or orbitals brings, so the crystal may be unstable against one.", "The values with spin–orbit coupling rest on a further run, with no atom moved and the spins started along c. All the others leave it out. With Pa to Cm we haven't tested the coupling's effect on the formation energy against measurement, and it can differ much between functionals and between programs.", "The hull is built from a list of measured and predicted phases of these elements, in the same method. Most of those were relaxed by a learned potential and then loosely by DFT, which in a few left the potential's cell as it was.", "In our tests the cohesive energies of Th to Cm missed by up to 1 eV per atom.", "The density takes Cm's mass number as 247.", "The states at the Fermi level are averaged over about 0.1 eV.", "A label such as O1 counts that element's sites, in the structure's order.", "Nearly all the compounds of Cm from which the hull is built are copies of like elements' compounds, so a missing competing phase is likelier than usual.", "Few compounds of Pa have been made, so a missing competing phase is likelier than usual.", "r²SCAN can choose the wrong magnetic order in a metal."], "values": {"formation_energy_eV_per_atom": -3.615, "energy_above_hull_meV_per_atom": 0, "cohesive_energy_eV_per_atom": 7.06, "band_gap_eV": 0.0, "states_at_fermi_level_per_eV_per_atom": 0.25, "unenhanced_sommerfeld_coefficient_mJ_per_K2_per_mol_of_atoms": 0.6, "density_g_per_cm3": 11.31, "volume_Å3_per_atom": 13.39, "magnetic_order": "ferromagnetic", "kind_of_order_is_decided_in_this_method": true, "net_moment_μB_per_formula_unit": 13.0, "formation_energy_with_spin_orbit_eV_per_atom": -3.637, "band_gap_with_spin_orbit_eV": 0.0, "states_at_fermi_level_with_spin_orbit_per_eV_per_atom": 0.3, "dimensions_of_bonding": 3, "is_polar": false, "nearest_neighbours_Å": {"Pa–O": 2.27, "Cm–O": 2.38}, "neighbours": {"Pa": "8 O (4 at 2.27 and 4 at 2.33 Å) [PaO₈ cube]", "Cm": "8 O (2 at 2.38 and 6 at 2.39 Å) [CmO₈ cube]", "O1": "2 Pa at 2.33 Å and 2 Cm at 2.39 Å", "O2": "1 Pa at 2.27 Å and 3 Cm (1 at 2.38 and 2 at 2.39 Å)"}, "shortest_distances_of_other_pairs_Å": {"Pa–Cm": 3.81, "Cm–Cm": 3.83, "Pa–Pa": 3.87}, "lowest_mixture_of_other_formulas": [{"formula": "Pa2Cm3O10", "space_group": "C2/m", "share_of_atoms": 0.667, "formation_energy_eV_per_atom": -3.72, "structure_is_by_analogy": true}, {"formula": "PaCm4O10", "space_group": "C2/m", "share_of_atoms": 0.333, "formation_energy_eV_per_atom": -3.38, "structure_is_by_analogy": true}], "energy_above_that_mixture_meV_per_atom": -8}, "structure": {"cell": {"a": 3.867, "b": 5.442, "c": 11.455}, "sites": [["Pa", "2a", 0, 0, 0], ["Cm", "4i", 0, 0, 0.3327], ["O", "4h", 0, 0.2624, 0.5], ["O", "8l", 0, 0.2435, 0.1605]], "relaxed_in": "r²SCAN", "before_relaxation": {"source": "a guess, made by putting other elements into another crystal's structure, with its cell estimated from like compounds, by learned potentials and a fit to DFT's volumes", "space_group": "Immm", "cell": {"a": 3.832, "b": 5.44, "c": 11.541}, "sites": [["Pa", "2a", 0, 0, 0], ["Cm", "4i", 0, 0, 0.3331], ["O", "4h", 0, 0.2603, 0.5], ["O", "8l", 0, 0.2446, 0.161]]}}, "notes_on_the_results": {"notes": ["Through its 8 O, Pa shares edges with 2 Pa and 10 Cm. Through its 8 O, Cm shares edges with 5 Pa and 7 Cm.", "The formation energy is relative to tetragonal Pa, antiferromagnetic distorted double hcp Cm and O₂ molecules.", "Another structure of this formula, one built by analogy with a form of Ce₂ThO₆, in space group P-3m1, lies 14 meV per atom above the crystal.", "The relaxed crystal is itself among the listed phases, one built by analogy with a form of PaPu₂O₆.", "Protactinium and curium have no stable isotopes, so this crystal is radioactive.", "It has no gap, as the valence and conduction bands overlap, by at least 0.40 eV. r²SCAN puts the filled 5f levels of protactinium too high and the empty ones too low, which can close a gap, and then makes its magnetic order unreliable. Such salts are usually insulators, so the real crystal may well have a gap.", "With spin–orbit coupling it has no gap, as the valence and conduction bands, of both spins together, overlap by at least 0.22 eV. Without it there is none, as they overlap by at least 0.40 eV. The two overlaps come from different k-points, so a change in them needn't all be the coupling's."]}, "run_times": {"relaxation_and_ground_state": ["r²SCAN single point, 5 runs (9 atoms, spin-polarised): from 30 s (72 k-points) to 72 s (432 k-points, light settings) on 4 vCPUs (Intel Xeon), summing to 4.2 min.", "r²SCAN single point, 13 runs (spin-polarised): from 13 s (18 atoms, 120 k-points, light settings) to 2.9 min (36 atoms, 256 k-points) on 16 vCPUs, summing to 11 min.", "r²SCAN relaxation, 3 runs (spin-polarised): from 85 s (18 atoms, 180 k-points, 6 steps) to 4.9 min (36 atoms, 108 k-points, 6 steps) on 16 vCPUs (Intel Xeon), summing to 7.9 min.", "r²SCAN single point with band energies, 6 runs (9 atoms, 1,024 k-points, spin-polarised): from 24 s (bands at 72 k-points) to 82 s (bands at 307 k-points) on 16 vCPUs, summing to 4.2 min.", "r²SCAN single point with density of states (9 atoms, 144 k-points, 1,152-point k-mesh for the density of states, spin-polarised): 20 s on 16 vCPUs (Intel Xeon).", "r²SCAN+SOC single point with density of states (9 atoms, 144 k-points, 1,152-point k-mesh for the density of states): 2.3 min on 16 vCPUs (Intel Xeon).", "r²SCAN+SOC single point with band energies (9 atoms, 144 k-points, bands at 20 k-points): 49 s on 16 vCPUs (Intel Xeon).", "Together these used 7.3 vCPU-hours."]}}